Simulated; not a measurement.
{"formula": "USnS4", "space_group": "C2/m", "property": "orbital make-up of the electronic states", "method": {"name": "r²SCAN+rVV10, with Löwdin's projections of the states", "program": "our DFT code", "known_error": "In our tests on 61 crystals, our DFT code and VASP agreed within 0.05 eV on a centre and 1 point on a share nine times in ten, but another choice of orbitals often changes a share by 10 to 60% of itself, and typically moves a centre by 0.1 eV, or by 0.3 for an early metal's d and 0.7 for a metal's p."}, "notes": ["Our DFT code projects the states on free atoms' orbitals, made orthogonal by Löwdin's method, and our own script averages over energy, so counts and shares are approximate.", "A shell's centre is the mean energy of the middle 80% of its filled states, over all its element's atoms, and its marks are the means around their 10% and 90% points. Its count includes its share of the bonds, so a formally empty shell has one too.", "Energies are from the valence-band top, and states are counted down to −12 eV, or −17 for U 6d, Sn 5s, Sn 5p and S 3p. A shell may have gaps between its marks, so its centre is a mean and needn't be a level. Weight in a distant band can pull a mark far out, and the centre too.", "In reality the 5f states of U are much changed by spin–orbit coupling and by correlation, which are left out, so their figures are only a rough guide.", "The shares of the highest filled and the lowest empty state are means over any states that are degenerate with them. Those within 0.3 eV can differ, since a flatter band nearby can outweigh that state.", "The rest of the states lies in shells that aren't named, such as most elements' outer s, or in no orbital, as between the atoms. Most metals' empty p shells aren't projected on, so their neighbours' counts and shares take in part of that weight.", "The d shell of U is wide enough to take in part of the neighbours' states, so its weight in the filled states can be too high.", "These states are calculated without spin–orbit coupling, which would split Sn 5p.", "The remaining notes are on the crystal's structure and ground state.", "With spin–orbit coupling a gap in r²SCAN+rVV10 is usually too narrow, so it needn't be nearer the real one than the gap without."], "caution": "The crystal's structure or ground state is in some doubt; see the notes after the results.", "values": {"filled_shells": {"U 6d": {"electrons_per_atom": 2.8, "centre_eV": null, "lower_mark_eV": null, "upper_mark_eV": -1.4}, "U 5f": {"electrons_per_atom": 2.7, "centre_eV": -1.65, "lower_mark_eV": -3.1, "upper_mark_eV": -0.2}, "Sn 5s": {"electrons_per_atom": 1.8, "centre_eV": -4.94, "lower_mark_eV": -9.2, "upper_mark_eV": -0.3}, "Sn 5p": {"electrons_per_atom": 1.6, "centre_eV": null, "lower_mark_eV": null, "upper_mark_eV": -2.2}, "S 3p": {"electrons_per_atom": 4.3, "centre_eV": -2.62, "lower_mark_eV": -4.4, "upper_mark_eV": -1.3}}, "shares_within_0.3_eV_of_the_valence_band_top_percent": {"U 5f": 37, "S 3p": 27, "Sn 5s": 24, "U 6d": 8, "the rest": 3}, "shares_within_0.3_eV_of_the_conduction_band_bottom_percent": {"U 5f": 95, "S 3p": 3, "U 6d": 1, "the rest": 1}, "shares_of_the_highest_filled_state_percent": {"U 5f": 64, "Sn 5s": 17, "S 3p": 16, "the rest": 3}, "shares_of_the_lowest_empty_state_percent": {"U 5f": 96, "S 3p": 1, "Sn 5p": 1, "the rest": 1}}, "structure": {"cell": {"a": 13.226, "b": 3.996, "c": 6.954, "beta": 121.94}, "sites": [["U", "2a", 0, 0, 0], ["Sn", "2d", 0, 0.5, 0.5], ["S", "4i", 0.1209, 0, 0.8243], ["S", "4i", 0.3781, 0, 0.7325]], "relaxed_in": "r²SCAN+rVV10", "starting_structure": "a calculated one from the Alexandria database"}, "ground_state": {"method": "r²SCAN+rVV10", "program": "our DFT code", "energy_above_hull_meV_per_atom": 216, "magnetic_order": "none"}, "notes_on_the_results": {"notes": ["Part of U 6d lies far down, among the s bands, which pull its lower mark down to −12.7 eV, and can pull its centre too, which comes out at −5.10 eV, so neither is given as a value.", "Part of Sn 5p lies far down, among the s bands, which pull its lower mark down to −12.3 eV, and can pull its centre too, which comes out at −4.76 eV, so neither is given as a value.", "The remaining notes are on the crystal's structure and ground state.", "In r²SCAN+rVV10, a gap as narrow as this crystal's is often half the real one, or less.", "Spin–orbit coupling takes the ground state's density of states at the Fermi level from 0.00 to 0.36 per eV per atom."]}, "run_times": {"this_property": ["Our DFT code, r²SCAN+rVV10 single point with density of states (6 atoms, 8×8×8 k-mesh, 15×15×15 k-mesh for the density of states): 68 s on 16 vCPUs (Intel Xeon)."]}}